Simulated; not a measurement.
{"formula": "Os2OF8", "space_group": "C2/m", "property": "refractive index and optical absorption", "method": {"name": "r²SCAN+rVV10 by independent particles, moved to HSE06's gap, without excitons, local fields, phonons or spin–orbit coupling", "program": "dft", "known_error": "We have no test on magnets, and in our tests on 54 other crystals with direct gaps over 1.2 eV, it missed the refractive index measured below the gap by 3% on average."}, "notes": ["In a magnet one shift for all transitions is crude, and those within an ion's own shell, which colour many such crystals, are missing. Local fields would lower the index and the absorption most for light polarised perpendicular to its chains. If p, d or f levels of Os form a band edge, spin–orbit coupling mixes them, which can brighten a weak or forbidden transition, though not one that parity forbids.", "Spin–orbit coupling, which is left out, may change the gap and this spectrum.", "The onsets share the error of HSE06's gap. In our one test on a magnet of a 4d or 5d metal HSE06's gap was about 2 eV wider than the measured one, and in 44 magnetic insulators of 3d metals it missed by 0.7 eV on average.", "The remaining notes are on the crystal's structure and ground state.", "Without a U, the gap in r²SCAN+rVV10 of a compound with moments on an open d shell can be several times too narrow.", "With spin–orbit coupling a gap in r²SCAN+rVV10 is usually too narrow, so it needn't be nearer the real one than the gap without.", "The magnetic orders were compared without spin–orbit coupling, which is strong on Os, and can change which is lowest.", "r²SCAN+rVV10 can choose the wrong magnetic order, or give one to a crystal that really has none."], "structure": {"cell": {"a": 5.938, "b": 8.584, "c": 6.265, "beta": 89.96}, "sites": [["Os", "4i", 0.1134, 0, 0.7335], ["O", "2a", 0, 0, 0], ["F", "4i", 0.1893, 0, 0.4193], ["F", "4i", 0.4109, 0, 0.8108], ["F", "8j", 0.1127, 0.2175, 0.7126]], "relaxed_in": "r²SCAN+rVV10", "starting_structure": "a calculated one from the Alexandria database"}, "values": {"refractive_index_at_long_wavelengths": 1.95, "electronic_permittivity": 3.89, "refractive_index_at_589_nm": 2.08, "refractive_index_at_589_nm_by_polarisation": {"at 23° from a": 1.72, "along b": 1.8, "at 23° from c": 2.71}, "birefringence_at_long_wavelengths": 0.707, "birefringence_at_589_nm": 0.99, "abbe_number": 7.9, "onset_of_direct_absorption_at_1_per_μm_eV": 3.31, "onset_above_band_gap_eV": 0.19, "onset_of_direct_absorption_at_10_per_μm_eV": 3.42, "direct_absorption_at_589_nm_per_μm": 0, "efficiency_of_an_ideal_solar_cell_0.5_μm_thick_by_direct_absorption_percent": 2.2}, "ground_state": {"method": "r²SCAN+rVV10", "program": "dft", "energy_above_hull_meV_per_atom": 49, "magnetic_order": "antiferromagnetic"}, "notes_on_the_results": {"notes": ["Every transition is moved up by 1.45 eV, which makes the least direct gap 3.12 eV, as in HSE06. That is also its band gap.", "The transition across r²SCAN+rVV10's least direct gap is forbidden or nearly so: its Kane energy 2|p|²/m is under 0.01 eV. The first transition at that point whose mean Kane energy is 1 eV or more lies 0.33 eV higher.", "The polarisations' onsets lie close together: their spread, from where one reaches 1 per μm to where all do, is 0.05 eV.", "Up to 10 eV, the mean ε₂, smoothed by 0.1 eV, has 5 peaks, of which the lowest in energy and the most prominent are 15 at 3.6 eV, 4.9 at 6.2 eV, 2.2 at 7.4 eV and 4.3 at 9.9 eV.", "The mean indices, the absorption, its onsets and the efficiency are from n and k averaged over the three principal polarisations, whose permittivities are the eigenvalues of the complex tensor. The electronic permittivity is the mean of those eigenvalues in the static limit, and so needn't be the mean index squared.", "Sunlight (AM1.5G) offers 1.3 mA/cm² above the band gap of 3.12 eV, of which a film 500 nm thick on a mirror, with no reflection at its front, absorbs 0.8. With only the radiative loss of a perfect absorber with that gap, a film's efficiency would be 2.2%.", "At photon energies where a polarisation has a negative ε₁ and an ε₂ under 0.05, it reflects light and hardly absorbs it, so its k counts as zero in the absorption, the onsets and the efficiency."]}, "run_times": {"this_property": ["HSE06 single point with band energies (22 atoms, 24 k-points, bands at 5 k-points, spin-polarised): 83 s on 16 vCPUs (Intel Xeon).", "r²SCAN+rVV10 single point with independent-particle optics (22 atoms, 180 k-points, 90-point k-mesh for the optics, 182 bands, k·p interpolation between the k-points, spin-polarised): 2.1 min on 16 vCPUs (Intel Xeon).", "r²SCAN+rVV10 single point with independent-particle optics (22 atoms, 180 k-points, 1 k-point for the optics, 52 empty bands, spin-polarised): 54 s on 16 vCPUs (Intel Xeon).", "Together these used 70 vCPU-minutes."]}}